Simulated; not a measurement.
{"formula": "CuMgSbSe3", "space_group": "P2_1/m", "property": "Bader charges", "method": {"name": "r²SCAN, with Bader's analysis of the density", "program": "our DFT code", "known_error": "In our tests on over 100 crystals, our DFT code's and VASP's mean charges of an element differed by 0.01 e in the median, and by about 0.3 e at most, in perchlorates, where our DFT code's match a calculation with all the electrons."}, "notes": ["Sites are numbered by element in the order of the structure's list, and are given only where an element's atoms differ by 0.05 e or more.", "A Bader charge is not an oxidation state: in a salt it's usually smaller, and in an alloy it also counts how the atoms share the space.", "Our own script averages the atoms' charges, and gives any maximum of the density on a bond between two like atoms of a non-metal or metalloid to those atoms.", "Electrons between the atoms, as in an electride, count as an atom's unless the density has a maximum there.", "The values leave out spin–orbit coupling.", "The remaining notes are on the crystal's structure and ground state.", "r²SCAN puts Cu's and Ag's filled d levels too high, so such a compound's gap is typically 0.6 to 1.1 eV too narrow, and can close."], "structure": {"cell": {"a": 7.998, "b": 4.097, "c": 8.753, "beta": 103.02}, "sites": [["Cu", "2e", 0.0854, 0.25, 0.0108], ["Mg", "2e", 0.6835, 0.25, 0.6738], ["Sb", "2e", 0.19, 0.25, 0.6814], ["Se", "2e", 0.0966, 0.25, 0.3677], ["Se", "2e", 0.5836, 0.25, 0.3609], ["Se", "2e", 0.7593, 0.25, 0.9737]], "relaxed_in": "r²SCAN", "starting_structure": "a calculated one from the Alexandria database"}, "values": {"mean_charges_e": {"Cu": 0.32, "Mg": 1.66, "Sb": 1.01, "Se": -1.0}, "charges_of_unlike_sites_e": {"Se1": -0.99, "Se2": -1.09, "Se3": -0.92}, "mean_basin_volumes_Å3": {"Cu": 13.9, "Mg": 6.5, "Sb": 23.5, "Se": 31.9}}, "ground_state": {"method": "r²SCAN", "program": "our DFT code", "energy_above_hull_meV_per_atom": 105, "magnetic_order": "none"}, "run_times": {"this_property": ["Our DFT code, r²SCAN single point with Bader charges (12 atoms, 336 k-points): 23 s on 16 vCPUs (AMD EPYC)."]}}